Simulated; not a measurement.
{"formula": "Zr4Ag3Au", "space_group": "P4mm", "property": "plasma frequency and Fermi velocity", "method": {"name": "r²SCAN", "program": "The DFT code and BoltzTraP2 26.3.1", "known_error": "In our tests on 28 metals, its plasma frequencies missed the measured ones by 13% in the median and were mostly too high, most of all in the magnets Fe and FeSn, at 1.7 and 2.6 times the measured."}, "notes": ["BoltzTraP2 interpolated the bands from 135 irreducible k-points. The sums over the Fermi surface are at 300 K, without spin–orbit coupling. The plasma frequency is Drude's, unscreened. All electrons are taken to have one mean free path λ, which isn't calculated. Correlations that make electrons heavier are left out."], "values": {"plasma_frequency_eV": 4.01, "rms_fermi_velocity_1e5_m_per_s": 4.77, "resistivity_times_mean_free_path_1e-16_ohm_m2": 15.5, "lowest_plasma_frequency_eV": 3.79, "highest_plasma_frequency_eV": 4.11, "resistivity_times_mean_free_path_along_best_axis_1e-16_ohm_m2": 14.9, "resistivity_times_mean_free_path_along_worst_axis_1e-16_ohm_m2": 16.7}, "structure": {"cell": {"a": 4.938, "c": 6.548}, "sites": [["Zr", "1a", 0, 0, 0], ["Zr", "1b", 0.5, 0.5, 0.0078], ["Zr", "2c", 0.5, 0, 0.7118], ["Ag", "1a", 0, 0, 0.4701], ["Ag", "2c", 0.5, 0, 0.2447], ["Au", "1b", 0.5, 0.5, 0.4825]], "relaxed_in": "r²SCAN", "starting_structure": "a calculated one from the Open Quantum Materials Database"}, "ground_state": {"method": "r²SCAN", "program": "dft", "energy_above_hull_meV_per_atom": 0, "magnetic_order": "none"}, "notes_on_the_results": {"notes": ["The plasma frequency is 4.11 eV in the ab plane and 3.79 along c, with a root mean square of 4.01. On their own k-mesh, these sums have 0.54 states per eV and atom at the Fermi level.", "The resistivity times λ is 14.9 × 10⁻¹⁶ Ω m² in the ab plane and 16.7 along c, with a harmonic mean of 15.5."]}, "run_times": {"this_property": ["r²SCAN single point with band energies, 2 runs (8 atoms, 256 k-points): 15 s (bands at 60 k-points) and 22 s (bands at 135 k-points) on 4 vCPUs (AMD EPYC).", "r²SCAN single point with band energies (8 atoms, 256 k-points, bands at 320 k-points): 25 s on 16 vCPUs (AMD EPYC).", "BoltzTraP2, band interpolation and Boltzmann transport, 2 runs (8 atoms, 4 bands): 4 s (60 irreducible k-points) and 4 s (135 irreducible k-points) on 4 vCPUs (Intel Xeon).", "Together these used 9.7 vCPU-minutes."]}}